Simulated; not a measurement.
{"formula": "Ba4PoSe3", "space_group": "Pmmm", "property": "Bader charges", "method": {"name": "r²SCAN+rVV10, with Bader's analysis of the density", "program": "our DFT code", "known_error": "In our tests on over 100 crystals, our DFT code's and VASP's mean charges of an element differed by 0.01 e in the median, and by about 0.3 e at most, in perchlorates, where our DFT code's match a calculation with all the electrons."}, "notes": ["A Bader charge is not an oxidation state: in a salt it's usually smaller, and in an alloy it also counts how the atoms share the space.", "Our own script averages the atoms' charges, and gives any maximum of the density on a bond between two like atoms of a non-metal or metalloid to those atoms.", "The values leave out spin–orbit coupling.", "The remaining notes are on the crystal's structure and ground state.", "Nearly all the compounds of Po from which the hull is built are copies of like elements' compounds, so a missing competing phase is likelier than usual.", "Without spin–orbit coupling, the gap in r²SCAN+rVV10 of a compound of Pb, Bi or Po can be far wider than the real one, as it is in PbTe and Bi₂Te₃.", "With spin–orbit coupling a gap in r²SCAN+rVV10 is usually too narrow, so it needn't be nearer the real one than the gap without."], "structure": {"cell": {"a": 4.756, "b": 6.772, "c": 9.557}, "sites": [["Ba", "1a", 0, 0, 0], ["Ba", "1c", 0, 0, 0.5], ["Ba", "2t", 0.5, 0.5, 0.2664], ["Po", "1e", 0, 0.5, 0], ["Se", "1g", 0, 0.5, 0.5], ["Se", "2s", 0.5, 0, 0.2541]], "relaxed_in": "r²SCAN+rVV10", "starting_structure": "a guess, made by putting other elements into another crystal's structure, with its cell estimated from like compounds, by learned potentials and a fit to DFT's volumes"}, "values": {"mean_charges_e": {"Ba": 1.42, "Po": -1.34, "Se": -1.45}, "mean_basin_volumes_Å3": {"Ba": 29.1, "Po": 55.0, "Se": 45.4}}, "ground_state": {"method": "r²SCAN+rVV10", "program": "our DFT code", "energy_above_hull_meV_per_atom": 32, "magnetic_order": "none"}, "run_times": {"this_property": ["Our DFT code, r²SCAN+rVV10 single point with Bader charges (8 atoms, 120 k-points): 33 s on 4 vCPUs (Intel Xeon)."]}}